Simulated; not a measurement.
{"formula": "Ba2CrTaO6", "space_group": "P6_3/mmc", "property": "orbital make-up of the electronic states", "method": {"name": "r²SCAN+U (U = 1 eV on Cr), with Löwdin's projections of the states", "program": "our DFT code", "known_error": "In our tests on eleven compounds of Cr to Ni, VASP's U, which acts on other orbitals than our DFT code's, gave the d states 1 to 9 points more of the valence edge, in one made the lowest empty state another band's, and moved the d states' centre up by up to 0.4 eV and the anion's p down by up to 0.6 in the five where those were compared, while another choice of orbitals often changes a share by 10 to 60% of itself."}, "notes": ["Our DFT code projects the states on free atoms' orbitals, made orthogonal by Löwdin's method, and our own script averages over energy, so counts and shares are approximate.", "A shell's centre is the mean energy of the middle 80% of its filled states, over all its element's atoms, and its marks are the means around their 10% and 90% points. Its count includes its share of the bonds, so a formally empty shell has one too.", "What a shell has below the lowest energy that is counted, as in the 2s bands of N, O and F, is left out, so its count can be short.", "Energies are from the valence-band top, and states are counted down to −12 eV, or −17 for Ba 5p. A shell may have gaps between its marks, so its centre is a mean and needn't be a level. Weight in a distant band can pull a mark far out, and the centre too.", "The U lowers the filled states of the shell that it acts on and raises the empty ones, so these figures depend on its size.", "The shares of the highest filled and the lowest empty state are means over any states that are degenerate with them. Those within 0.3 eV can differ, since a flatter band nearby can outweigh that state.", "The rest of the states lies in shells that aren't named, such as most elements' outer s, or in no orbital, as between the atoms. Most metals' empty p shells aren't projected on, so their neighbours' counts and shares take in part of that weight.", "The empty d shell of Ba is projected on for the shares, and not for the counts.", "The d shell of Ba is wide enough to take in part of the neighbours' states, so its weight in the filled states can be too high.", "These states are calculated without spin–orbit coupling, which would split Ba 5p and Ta 5d.", "The remaining notes are on the crystal's structure and ground state.", "In our tests on oxides, the gap in r²SCAN with a U missed measured ones by 0.5 eV on average, and was about as often too wide as too narrow.", "r²SCAN+U can choose the wrong magnetic order, or give one to a crystal that really has none."], "values": {"filled_shells": {"Ba 5p": {"electrons_per_atom": 5.9, "centre_eV": -11.24, "lower_mark_eV": -11.6, "upper_mark_eV": -9.7}, "Cr 3d": {"electrons_per_atom": 4.1, "centre_eV": -2.03, "lower_mark_eV": -4.5, "upper_mark_eV": -0.1}, "Ta 5d": {"electrons_per_atom": 2.4, "centre_eV": -4.58, "lower_mark_eV": -6.3, "upper_mark_eV": -3.0}, "O 2p": {"electrons_per_atom": 5.1, "centre_eV": -2.99, "lower_mark_eV": -5.2, "upper_mark_eV": -1.3}}, "shares_within_0.3_eV_of_the_valence_band_top_percent": {"Cr 3d": 59, "O 2p": 35, "Ba 5d": 2, "Ta 5d": 1, "the rest": 3}, "shares_within_0.3_eV_of_the_conduction_band_bottom_percent": {"Ta 5d": 65, "O 2p": 14, "Cr 3d": 12, "Ba 5d": 6, "the rest": 3}, "shares_of_the_highest_filled_state_percent": {"Cr 3d": 59, "O 2p": 37, "Ba 5d": 2, "the rest": 3}, "shares_of_the_lowest_empty_state_percent": {"Ta 5d": 67, "Cr 3d": 14, "O 2p": 10, "Ba 5d": 5, "the rest": 3}}, "structure": {"cell": {"a": 5.749, "c": 18.85}, "sites": [["Ba", "2a", 0, 0, 0], ["Ba", "2c", "1/3", "2/3", 0.25], ["Ba", "4f", "1/3", "2/3", 0.6416], ["Cr", "4e", 0, 0, 0.1829], ["Ta", "4f", "1/3", "2/3", 0.064], ["O", "6g", 0.5, 0, 0], ["O", "6h", 0.8496, 0.6992, 0.25], ["O", "12k", 0.1699, 0.3398, 0.1209]], "relaxed_in": "r²SCAN+U (U = 1 eV on Cr)", "starting_structure": "a calculated one from the Materials Project"}, "ground_state": {"method": "r²SCAN+U", "program": "our DFT code", "energy_above_hull_meV_per_atom": 0, "magnetic_order": "antiferromagnetic"}, "notes_on_the_results": {"notes": ["The highest energy at which Ba 5p holds most of the states is −10.82 eV, and the next band begins 4.75 eV above that."]}, "run_times": {"this_property": ["Our DFT code, r²SCAN+U single point with density of states, 2 runs (80 atoms, 45 k-points, 180-point k-mesh for the density of states, spin-polarised): 14 min each on 16 vCPUs (AMD EPYC).", "Of these, the runs added for the analysis of the shells (methods run: r²SCAN+U) used 3.8 vCPU-hours.", "Of these, the runs added for the analysis of the band edges (methods run: r²SCAN+U) used 3.8 vCPU-hours.", "A calculation may also rest on runs that weren't added for it."]}}